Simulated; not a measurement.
{"film": "amorphous In–Ga oxide (In:Ga = 1:2)", "defect": "an oxygen vacancy", "method": "Plane-wave PAW DFT in VASP 6.6.1, with the potentials In_d, Ga_d_GW, Zn, O and H, at 450 eV, in a periodic amorphous cell of about 72 metal atoms, made self-consistent at the one k-point (¼, ¼, ¼). Each run begins with a rough one in PBEsol, which in a charged cell gives a BRMIX warning, as it starts from neutral atoms. Every run is a single point at a structure that r²SCAN relaxed in our DFT code, in a cell that a learned potential had quenched. A defect's structure is a minimum from a search about one site. It needn't be the lowest there, nor its charge the stable one. The cell has one defect for about 100 O, and a uniform background cancels any charge. Its O are matched to the perfect film's by the least movement, which also names any vacant site, and a distance from the defect is from the nearest of that site and its H. r²SCAN and LAK are meta-GGAs, and HSE06 is a screened hybrid. A quadrupole coupling, as NMR sees it, is C_Q = eQV_zz/h, where V_zz is the largest principal value in size of the electric field gradient at the nucleus, with the atoms at rest and no spin. η is that tensor's asymmetry, from 0 to 1, and near 1 the sign of C_Q means little. Q is 2.85783 for ²H, −25.58 for ¹⁷O, 772 for ¹¹⁵In, 107 for ⁷¹Ga and 122 for ⁶⁷Zn, in mb (Pyykkö, Mol. Phys. 116, 1328, 2018), the last good to 8%. The cores are frozen, so their polarisation is left out. The atoms described are any H, any hydroxyl's O, the nearest metal to any H on metal and, where electrons are trapped, the nearby metal or pair of metals whose spheres gain most s electrons in r²SCAN. Beside an H, those must also match the metals that hold the electrons in our DFT code. If that leaves no O or no metal, the most changed one is added, which is that within 4 Å whose 1s level the defect moves most, up or down. In, Ga and Zn count as bonded to O within 2.65, 2.35 and 2.5 Å, and to H within 2.45, 2.2 and 2.25, and H to O within 1.3.", "film's_making": "The film is modelled by 8 cubic, periodic and stoichiometric cells of 180 atoms, with no surface and no hydrogen of their own. A learned potential cooled each from a melt, at 10 K/ps from 1,900 to 700 K, at no pressure. r²SCAN relaxed the cells to zero pressure, though a cube keeps a shear stress of about 1 GPa, and aged them: it put a vacancy (neutral, and +2) or a proton at each O, or a hydride beside each metal atom, relaxed, undid that and relaxed again, and kept any form that was over 0.04 eV lower with no O–O or metal–metal bond. A wider search can still find lower ones. A sputtered or ALD film isn't made so, and its structure may differ.", "known_errors": "Against PySCF's r²SCAN with all electrons in 11 small molecules, the gradients at In, Ga and Zn were on average 10 to 12% too small with the usual potentials, and 2 to 4% with semicore ones, which free the next s and p shells. With either they were about 4% too small at O, and 3% too large at H. In four cells of amorphous InGaZnO₄, semicore potentials raised In's by 10%, Ga's by 9% and Zn's by 4%. No value here is corrected for that. In five defects' cells with the usual potentials, a cutoff of 600 eV or four k-points moved an element's in r²SCAN by under 1% on average. No larger cell was tried, and no second code has repeated a film.", "lab_check": "Against seven measured couplings of Zn, Ga and O in crystalline oxides and hydroxides, r²SCAN's median miss was 20%, which misses our bar of 15%, LAK's 20% and HSE06's 18%. r²SCAN's were 20 to 26% too small at three Ga, 43% at the one Zn, and up to 17% too large at three O. With semicore potentials, which we tried afterwards, its median miss was 18%. We found none at In or H, or in a film.", "series": "Quadrupole couplings: oxygen vacancies in amorphous In–Ga oxide (In:Ga = 1:2)", "cell": {"name": "cell 5, site 92", "atoms_with_no_defect": "In24 Ga48 O108", "side_Å": 13.04, "film's_density_g/cm³": 5.82}, "charge": "0", "metals_about_the_vacant_site_in_the_perfect_film": "In2Ga", "atoms_within_4_Å_of_the_defect_or_described_below,_by_their_numbers_in_this_cell,_xyz_in_Å": "the vacant site: 0.00 0.00 0.00; Ga 24: 1.16 0.12 -0.75; O 135: 0.62 1.85 -0.46; In 21: 0.83 -1.51 1.19; O 105: 0.41 -0.94 -2.20; In 15: -1.29 2.13 0.27; O 86: -2.80 0.69 0.38; Ga 33: -0.50 -2.41 -1.56; O 168: 2.97 0.62 -0.60; O 151: 1.44 -0.15 2.75; O 120: -0.54 2.12 2.25; O 148: -1.04 -2.18 2.03; O 99: -2.21 -2.11 -0.85; O 114: 0.40 -3.15 -0.18; Ga 26: 1.12 1.58 2.72; O 130: -1.94 2.15 -1.75; O 91: 0.37 1.46 -3.30; Ga 51: -2.40 -2.70 0.88; Ga 59: -3.33 0.97 -1.42; O 85: 2.61 2.26 1.72; In 5: 2.00 3.35 -0.03; Ga 30: -0.05 -0.23 -3.91", "nuclei": [{"nucleus": "¹⁷O of atom 105", "is": "the most changed O within 4 Å", "neighbours_(and_how_many_O_each_metal_has)": "Ga at 1.84 Å (4 O), Ga at 1.91 Å (4 O), Ga at 1.94 Å (3 O)", "from_the_defect_Å": 2.43, "in_the_perfect_film": "Ga at 1.82 Å (4 O), Ga at 1.93 Å (5 O), Ga at 2.01 Å (5 O)", "moved_from_there_Å": 0.27, "in_the_perfect_film_in_r²SCAN": {"C_Q_MHz": 4.49, "η": 0.52}, "C_Q_MHz": {"r²SCAN": 4.84, "LAK": 4.44, "HSE06": 5.04}, "η": {"r²SCAN": 0.3, "LAK": 0.35, "HSE06": 0.29}}, {"nucleus": "⁷¹Ga of atom 24", "is": "a metal with a share of the trapped electrons", "neighbours": "O at 1.84, 1.89 and 1.94 Å; nearest metal In at 2.55 Å", "from_the_defect_Å": 1.39, "in_the_perfect_film": "O at 1.88, 1.91, 1.95, 2.01 and 2.06 Å; nearest metal In at 2.99 Å", "moved_from_there_Å": 0.78, "s_electrons_gained_in_r²SCAN": 0.14, "in_the_perfect_film_in_r²SCAN": {"C_Q_MHz": 7.8, "η": 0.66}, "C_Q_MHz": {"r²SCAN": -19.6, "LAK": -20.2, "HSE06": -20.4}, "η": {"r²SCAN": 0.26, "LAK": 0.22, "HSE06": 0.24}}, {"nucleus": "¹¹⁵In of atom 21", "is": "a metal with a share of the trapped electrons", "neighbours": "O at 2.13, 2.15, 2.16 and 2.18 Å; nearest metal Ga at 2.55 Å", "from_the_defect_Å": 2.09, "in_the_perfect_film": "O at 2.07, 2.08, 2.09, 2.15 and 2.15 Å; nearest metal Ga at 3.09 Å", "moved_from_there_Å": 0.09, "s_electrons_gained_in_r²SCAN": 0.13, "in_the_perfect_film_in_r²SCAN": {"C_Q_MHz": 275, "η": 0.37}, "C_Q_MHz": {"r²SCAN": 245, "LAK": -254, "HSE06": -262}, "η": {"r²SCAN": 0.97, "LAK": 0.95, "HSE06": 0.98}}], "other_atoms_within_4_Å": {"columns": "the atom (and its neighbours), its distance from the defect in Å, C_Q in MHz in the perfect film in r²SCAN, the same here in r²SCAN, LAK and HSE06, and η here in r²SCAN", "rows": ["O 135 (In2Ga) 2.00 3.81 5.49 5.21 5.72 0.34", "In 15 (5 O, was 6 O) 2.50 -133 171 168 179 0.55", "O 86 (InGa2) 2.91 4.88 4.50 4.16 4.72 0.73", "Ga 33 (4 O) 2.91 -15.4 -7.9 -7.9 -8.1 0.71", "O 168 (InGa2) 3.10 4.52 3.55 3.21 3.82 0.67", "O 151 (InGa2) 3.10 4.34 4.26 3.95 4.45 0.72", "O 120 (In2Ga) 3.14 3.69 4.28 4.02 4.42 0.40", "O 148 (InGa2) 3.16 5.57 5.77 5.37 5.96 0.73", "O 99 (Ga3) 3.18 6.34 5.85 5.49 6.01 0.11", "O 114 (InGa2) 3.18 5.33 4.62 -4.31 4.81 0.98", "Ga 26 (4 O) 3.34 24.5 22.5 22.5 23.5 0.69", "O 130 (InGa2) 3.38 -5.10 5.22 4.81 5.46 0.92", "O 91 (InGa2, was InGa3) 3.62 -1.84 5.71 5.45 5.85 0.63", "Ga 51 (4 O) 3.72 11.1 9.8 9.8 10.4 0.67", "Ga 59 (4 O) 3.75 16.2 15.4 15.3 15.8 0.93", "O 85 (In3Ga) 3.85 1.40 1.53 1.46 1.56 0.64", "In 5 (5 O) 3.90 -159 -178 -177 -188 0.98", "Ga 30 (4 O, was 5 O) 3.92 -10.9 -23.0 -23.2 -23.8 0.94"]}, "run_times": ["r²SCAN ground state, with core levels and field gradients, in VASP, 2 runs (179 to 180 atoms): 662 to 696 s each on 16 vCPUs (AMD EPYC, Intel Xeon).", "LAK ground state, with core levels and field gradients, in VASP (179 atoms): 889 s on 16 vCPUs (AMD EPYC).", "HSE06 ground state, with core levels and field gradients, in VASP (179 atoms): 2,778 s on 16 vCPUs (Intel Xeon)."]}